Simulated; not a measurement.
{"formula": "V12AuSi3", "space_group": "Pmmm", "property": "electric field gradients and quadrupole couplings", "method": {"name": "r²SCAN", "program": "dft", "known_error": "These runs use the DFT code's usual PAW data, as the ground state did."}, "notes": ["The gradients are for atoms at rest. Vzz is the tensor's principal value of largest size. A coupling is the size of eQVzz/h, for the isotope's tabulated quadrupole moment Q (Stone, IAEA, INDC(NDS)-0833, 2021). A site's number counts its element's sites in the structure's order.", "Spin–orbit coupling is left out, which can move the gradients at and beside Au. In our tests it moved some heavy elements' by next to nothing, and Bi's in Bi₂Se₃ by over half.", "The gradients are those of the magnetic state, whose order, uneven filling of the orbitals or slight distortion can give a site a gradient or an asymmetry that the structure's symmetry forbids. Where it makes a site's atoms differ, the largest is given. An NQR line leaves out the hyperfine field of that order, which would split it."], "caution": "Some of these results are doubtful; see the notes after them.", "values": {"sites": {"V1": {"Vzz_1e21_V_per_m2": -1.86, "asymmetry": 0.3, "isotope": "51V", "quadrupole_coupling_size_MHz": 2.34, "highest_NQR_line_MHz": 0.497}, "V2": {"Vzz_1e21_V_per_m2": 2.41, "asymmetry": 0.76, "isotope": "51V", "quadrupole_coupling_size_MHz": 3.03, "highest_NQR_line_MHz": 0.609}, "V3": {"Vzz_1e21_V_per_m2": 1.79, "asymmetry": 0.86, "isotope": "51V", "quadrupole_coupling_size_MHz": 2.25, "highest_NQR_line_MHz": 0.444}, "V4": {"Vzz_1e21_V_per_m2": 1.58, "asymmetry": 0.9, "isotope": "51V", "quadrupole_coupling_size_MHz": 1.98, "highest_NQR_line_MHz": 0.388}, "V5": {"Vzz_1e21_V_per_m2": 0.91, "asymmetry": 0.73, "isotope": "51V", "quadrupole_coupling_size_MHz": 1.14, "highest_NQR_line_MHz": 0.23}, "Au": {"Vzz_1e21_V_per_m2": -5.99, "asymmetry": 0.7, "Vzz_axis": "towards a neighbouring V", "isotope": "197Au", "quadrupole_coupling_size_MHz": 79.3, "highest_NQR_line_MHz": 42.7}, "Si1": {"Vzz_1e21_V_per_m2": -1.03, "asymmetry": 0.56}, "Si2": {"Vzz_1e21_V_per_m2": -0.24, "asymmetry": 0.29}}}, "structure": {"cell": {"a": 4.746, "b": 4.718, "c": 9.448}, "sites": [["V", "2m", 0, 0.2442, 0], ["V", "2n", 0, 0.2539, 0.5], ["V", "2s", 0.5, 0, 0.1269], ["V", "2s", 0.5, 0, 0.3705], ["V", "4x", 0.2466, 0.5, 0.2586], ["Au", "1f", 0.5, 0.5, 0], ["Si", "1h", 0.5, 0.5, 0.5], ["Si", "2q", 0, 0, 0.2534]], "relaxed_in": "r²SCAN", "starting_structure": "a guess, made by putting other elements into another crystal's structure, and relaxing or resizing it with learned potentials"}, "ground_state": {"method": "r²SCAN", "program": "dft", "energy_above_hull_meV_per_atom": 16, "magnetic_order": "antiferromagnetic"}, "notes_on_the_results": {"notes": ["By Löwdin's projections in the DFT code, Au's d orbitals hold 9.38 electrons, and dxy + dx²−y² − (dxz + dyz)/2 − dz² is 0.00, with z along the axis of Vzz. These counts move charge from anions to cations, so they compare only between sites with like neighbours, and to about 0.03 electron. A positive imbalance makes Vzz more positive, but uneven p orbitals, which aren't counted, often outweigh it.", "The gradient at Au is less sure than the known error says. Those of linear gold(I) were 11 to 38% too small, and those of square-planar gold(III) up to 1.9 mm/s off, most of all where the measured one is near zero.", "At V1, V2, V3, V4, V5, Si1 and Si2, a coarser mesh of k-points may change the gradient by up to a quarter, or by 0.04 × 10²¹ V/m² where it is small.", "Where the asymmetry is near 1, Vzz's sign and axis say little.", "The remaining notes are on the crystal's structure and ground state.", "DFT often gives a metal weak moments that the real one lacks, so this one's may not be real.", "In its magnetic order, a distortion strains the crystal by up to 0.2% and shifts atoms by up to 0.05 Å, which is averaged out in the structure that is given."]}, "run_times": {"this_property": ["r²SCAN single point with electric field gradients (16 atoms, 900 k-points, spin-polarised): 5.3 min on 16 vCPUs (Intel Xeon).", "r²SCAN single point with electric field gradients on a coarser k-mesh as a check (16 atoms, 448 k-points, spin-polarised): 2.6 min on 16 vCPUs (Intel Xeon).", "r²SCAN single point (16 atoms, 448 k-points, spin-polarised): 5.5 min on 16 vCPUs (AMD EPYC).", "Together these used 3.6 vCPU-hours."]}}